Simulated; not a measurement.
{"title": "H₂O breaking the Si–N back bond (to *N) of (*N)₂(*NH)SiF, on β-Si₃N₄(0001) with 6.0 NH₂ and 6.0 NH per nm²", "sort": "cleavage of a back bond", "process": "chemical etching, by neutral molecules or atoms in a vacuum, with no ions, light or solvent", "equation": "(*N)₂(*NH)SiF + H₂O(g) → (*N)(*NH)SiF(OH) + *NH", "notation": "A star marks an atom that is bound to the rest of the solid, a dot a dangling bond, and (g) one molecule or atom in the gas.", "surface": "β-Si₃N₄(0001) with 6.0 NH₂ and 6.0 NH per nm². On the reacting Si atom, F took the place of NH₂.", "molecules": ["H₂O, water"], "series": [{"series": "A molecule breaks one of a surface atom's bonds (the proton's relay: none; the surface: β-Si₃N₄(0001) with 6.0 NH₂ and 6.0 NH per nm²; the site: 1; the bond: to *N (a back bond); the atom's end groups: F; the atom's bonds to the solid: 3)", "what_changes": "the etchant", "here": "H₂O"}, {"series": "A molecule breaks one of a surface atom's bonds (the etchant: H₂O; the proton's relay: none; the surface: β-Si₃N₄(0001) with 6.0 NH₂ and 6.0 NH per nm²; the site: 1; the atom's end groups: F; the atom's bonds to the solid: 3; the kind of bond: one to the solid)", "what_changes": "the bond", "here": "to *N (a back bond)"}, {"series": "A molecule breaks one of a surface atom's bonds (the etchant: H₂O; the proton's relay: none; the surface: β-Si₃N₄(0001) with 6.0 NH₂ and 6.0 NH per nm²; the site: 1; the bond: to *N (a back bond); the atom's bonds to the solid: 3)", "what_changes": "the atom's end groups", "here": "F"}, {"series": "A molecule breaks one of a surface atom's bonds (the etchant: H₂O; the proton's relay: none; the atom's end groups: F; the atom's bonds to the solid: 3; the kind of bond: one to the solid)", "what_changes": "the surface and its site, and where an atom has unlike bonds the one that breaks", "here": "β-Si₃N₄(0001) with 6.0 NH₂ and 6.0 NH per nm²; site 1; (*N)₂(*NH)SiF; bond to *N (a back bond)"}, {"series": "A molecule breaks one of a surface atom's bonds (the etchant: H₂O; the proton's relay: none; the surface: β-Si₃N₄(0001) with 6.0 NH₂ and 6.0 NH per nm²; the site: 1; the atom's end groups at first: F; the kind of bond: one to the solid; the earlier steps' gas: HF)", "what_changes": "the number of earlier steps on that atom, and where an atom has unlike bonds the one that breaks", "here": "0, (*N)₂(*NH)SiF, bond to *N (a back bond)"}], "method": {"slab": "The slab was cut from the bulk crystal, with five atomic planes. Its lowest layers are held at the bulk's places, and their cut bonds are capped with H. Its top was annealed with the learned potential PET-MAD-S 1.6, and r²SCAN+rVV10 then chose among several forms. For this record DFT relaxed all but the 60 held atoms of the slab's 157 (Si₄₅N₆₈H₄₃F), in a periodic cell of 13.16 by 13.16 Å at 120° (1.50 nm²) that is 25 Å high.", "dft": "Plane-wave PAW DFT, with a cutoff of 570 eV (around which the plane waves fade out), the Γ point alone, Gaussian smearing of 0.01 eV and a dipole correction. Each gas is one molecule in a box, at the same cutoff. Structures were converged on r²SCAN+rVV10's own forces, to 0.03 eV/Å unless a doubt says otherwise, by our optimiser, in which a learned potential only chooses the next point. Each energy is then a single point with a search for lower electronic states, magnetic ones included. The values in HSE06-D3(BJ), rev-vdW-DF2, RPBE and ωB97M-V are such single points on r²SCAN+rVV10's structures, and not those methods' own minima or saddles. RPBE has no dispersion term, so can put a state that dispersion binds, as it does a large adsorbed molecule, far too high.", "search": "Paths were searched with the potential PET-MAD (PET-MAD-S 1.6, learned from r²SCAN without spin), with D3(BJ) added. From 2 choices of reacting atoms it relaxed 155 poses with the bonds half made, tried to climb from 5 of them to saddles, and drove the bonds from 16 other starts, and found 17 paths, repeats included. 4 of the lowest paths were then tried in DFT. Each saddle has a negative curvature in DFT, and was followed down on both sides. A lower path, or another reaction altogether, may exist. Any barrier between the gas and the path's start wasn't searched for in DFT. Beside those counts, a second search from 24 new starts, with another learned potential, offered DFT two further paths. The lowest product was also sought by a second search, from new starts. DFT also relaxed an adsorbed form that an earlier search had met on this surface, for this step or another. That gave the adsorbed complex. ", "clusters": "A value “on a cluster” is the slab's in ωB97M-V, plus the named method's less ωB97M-V's on H12FN3OSi3, which is cut from each structure around the reacting atoms, with H on its 9 cut bonds. A gas is its own cluster. Those runs are the DFT code's, all-electron and scalar-relativistic, with the functionals in x2c-TZVPPall with added diffuse functions, and with no counterpoise correction. CCSD(T) is on restricted Hartree–Fock orbitals, with a frozen core and frozen natural orbitals, in x2c-TZVPPall, and MP2 adds the step to x2c-QZVPPall with diffuse functions, without extrapolating. Whatever the cluster leaves out, such as most of a molecule's binding by dispersion, stays the hybrid's. As a test of the cut, the change from r²SCAN+rVV10 to ωB97M-V in the barrier differs by 0.06 eV between cluster and slab, or 4% of that value. The lowest product has a cluster of its own, around its reacting atoms and any other changed bonds, which is cut from the surface before the step too. No test of that cut is given.", "zero_point_terms": "They are harmonic, from the vibrations of 11 atoms at and around the reacting bonds, with all the others held.", "warnings": "The optimiser's points go through the program's interface for dynamics, which can warn of a trajectory's energy whenever the search jumps to an unrelated structure. A real change of electronic state at a given structure shows against its single point, and is then listed as a doubt."}, "known_errors": ["Where 17 saddles from the same search were set against experiments, mostly for small molecules on silicon and metals, r²SCAN+rVV10's energy from the gas was off by 0.38 eV on average (70% of their mean size), and too low in 16. Against seven measured activation energies of eliminations from silanes, halodisilanes and germanes in the gas, r²SCAN+rVV10 with zero-point terms was off by 0.18 eV on average (8%), and missed our mark on the changes between like reactions (0.28 eV off, or about 100% of their mean size). On those molecules ωB97M-V (7%) and CCSD(T) (5%) met our marks. The highest step of one atom's removal didn't predict the measured activation energies of eight whole etches of Si and SiO₂, and missed our mark. Three of those, all by halogens or their atoms, had a stage for which no path to a stable product was found, and the other five were off by 0.8 eV on average (about 80%).", "In a random 44 steps with a whole barrier, a harder search from another seed moved that by a mean 0.04 eV (3%), and lowered no highest saddle by over 0.05 eV, but in two it found only a barrier 0.3 or 0.5 eV (5 or 48%) higher. Of eight with a partial or stray path, it lowered one by 1.05 eV (75% of those barriers' mean). Of 11 with no barrier, it gave a saddle in one. ", "Energies are electronic ones, extrapolated to no smearing, with no zero-point, thermal or entropy terms and no spin–orbit coupling. They hold for this slab and coverage, and the slab's size wasn't varied for this case."], "doubts": ["The crystal's own narrow channels run straight through the slab, to its held back."], "reacting_bonds": {"mechanism_searched": "The reacting Si atom gains OH, and the N atom from which it parts gains H.", "site_and_mechanism": "directly", "bonds_to_form": ["Si85–O158", "N94–H159"], "bonds_to_break": ["O158–H159", "Si85–N94"]}, "outcome": "One saddle was found on the path. ", "values": [{"quantity": "barrier", "definition": "The energy of the saddle less that of the adsorbed complex. The path itself starts 0.09 eV above the latter, and no barrier between those two was calculated.", "eV": {"r²SCAN+rVV10": 1.73, "CCSD(T) on a cluster": 1.87, "HSE06-D3(BJ)": 1.82, "rev-vdW-DF2": 1.66, "RPBE": 1.82, "ωB97M-V": 1.8}, "agreement": "The slab's 4 methods with dispersion span 0.16 eV, or 9% of r²SCAN+rVV10's value.", "zero_point_term_to_add_eV": {"r²SCAN+rVV10": -0.08}}, {"quantity": "saddle's energy from the gas", "definition": "The energy of the saddle less that of the reactants apart. It's negative where the saddle lies below the gas's level.", "eV": {"r²SCAN+rVV10": 1.19, "CCSD(T) on a cluster": 1.4, "HSE06-D3(BJ)": 1.33, "rev-vdW-DF2": 1.21, "RPBE": 1.75, "ωB97M-V": 1.33}, "agreement": "The slab's 4 methods with dispersion agree on the sign, and span 0.14 eV, or 12% of r²SCAN+rVV10's value. RPBE, without dispersion, has the same sign as r²SCAN+rVV10.", "zero_point_term_to_add_eV": {"r²SCAN+rVV10": 0.02}}, {"quantity": "reverse barrier", "definition": "The energy of the saddle less that of the path's end.", "eV": {"r²SCAN+rVV10": 0.54, "CCSD(T) on a cluster": 0.64, "HSE06-D3(BJ)": 0.58, "rev-vdW-DF2": 0.4, "RPBE": 0.17, "ωB97M-V": 0.62}, "agreement": "The slab's 4 methods with dispersion span 0.22 eV, or 41% of r²SCAN+rVV10's value.", "zero_point_term_to_add_eV": {"r²SCAN+rVV10": -0.11}}, {"quantity": "adsorption energy", "definition": "The energy of the adsorbed complex less that of the reactants apart. It's negative where the gas binds, before it reacts. Only places near the reacting sites were searched.", "eV": {"r²SCAN+rVV10": -0.54, "CCSD(T) on a cluster": -0.47, "HSE06-D3(BJ)": -0.48, "rev-vdW-DF2": -0.45, "RPBE": -0.06, "ωB97M-V": -0.48}, "agreement": "The slab's 4 methods with dispersion agree on the sign, and span 0.09 eV, or 17% of r²SCAN+rVV10's value. RPBE, without dispersion, has the same sign as r²SCAN+rVV10.", "zero_point_term_to_add_eV": {"r²SCAN+rVV10": 0.1}}, {"quantity": "reaction energy", "definition": "The energy of the path's end less that of the reactants apart. It's negative where the step releases energy. The product is the minimum in which this path ends, and may not be the lowest.", "eV": {"r²SCAN+rVV10": 0.64, "CCSD(T) on a cluster": 0.76, "HSE06-D3(BJ)": 0.75, "rev-vdW-DF2": 0.81, "RPBE": 1.58, "ωB97M-V": 0.71}, "agreement": "The slab's 4 methods with dispersion agree on the sign, and span 0.17 eV, or 27% of r²SCAN+rVV10's value. RPBE, without dispersion, has the same sign as r²SCAN+rVV10.", "zero_point_term_to_add_eV": {"r²SCAN+rVV10": 0.13}}, {"quantity": "reaction energy to the lowest product found", "definition": "The same equation's energy, to the lowest product of a separate search over sites and conformers, which a learned potential proposed and DFT relaxed. No path to that product is given. This case's series take this value. Its route or site: directly. In it N79 is bonded to H159, Si43 and Si67; Si85 is bonded to O158, F157, N99 and N94; O158 is bonded to H160 and Si85; H159 is bonded to N79.", "eV": {"r²SCAN+rVV10": -0.17, "CCSD(T) on a cluster": -0.01, "HSE06-D3(BJ)": -0.04, "rev-vdW-DF2": -0.08, "RPBE": 0.38, "ωB97M-V": -0.05}, "agreement": "The slab's 4 methods with dispersion agree on the sign, and span 0.13 eV, or 76% of r²SCAN+rVV10's value. RPBE, without dispersion, has the opposite sign to r²SCAN+rVV10."}], "rate_constants": {"about": "log₁₀ of rates in s⁻¹ over one saddle at one site, by harmonic transition-state theory. Each takes its method's energies, and r²SCAN+rVV10's quantum vibrations of the atoms that the zero-point terms cover, with those under 50 cm⁻¹ raised to that. The spread is that of the methods with dispersion. It isn't the whole error, since tunnelling, other paths, anharmonic motion and the other atoms' entropy are left out. None is given where a barrier is too low for the theory, or from a molecule that the method binds by under 3kT. They haven't been checked against measurements, and aren't rates of growth or etching.", "tables": [{"of": "From the gas over the saddle. It's for a free site and an ideal gas at 1 Torr, and holds while adsorbed molecules mostly desorb again. None is given where they would mostly fill the site.", "rates": [{"celsius": 25, "log10_per_second": {"r²SCAN+rVV10": -18.2, "CCSD(T) on a cluster": -21.8, "HSE06-D3(BJ)": -20.6, "rev-vdW-DF2": -18.5, "RPBE": -27.7, "ωB97M-V": -20.5}, "spread_in_decades": 3.6}, {"celsius": 250, "log10_per_second": {"r²SCAN+rVV10": -9.7, "CCSD(T) on a cluster": -11.7, "HSE06-D3(BJ)": -11.1, "rev-vdW-DF2": -9.8, "RPBE": -15.1, "ωB97M-V": -11.0}, "spread_in_decades": 2.0}, {"celsius": 600, "log10_per_second": {"r²SCAN+rVV10": -5.0, "CCSD(T) on a cluster": -6.2, "HSE06-D3(BJ)": -5.8, "rev-vdW-DF2": -5.1, "RPBE": -8.2, "ωB97M-V": -5.8}, "spread_in_decades": 1.2}]}, {"of": "From the adsorbed complex over the saddle. The molecule can desorb instead, so this doesn't rank gases by how readily they react.", "rates": [{"celsius": 25, "log10_per_second": {"r²SCAN+rVV10": -15.6, "CCSD(T) on a cluster": -18.0, "HSE06-D3(BJ)": -17.1, "rev-vdW-DF2": -14.4, "RPBE": null, "ωB97M-V": -16.9}, "spread_in_decades": 3.6}, {"celsius": 250, "log10_per_second": {"r²SCAN+rVV10": -3.7, "CCSD(T) on a cluster": -5.0, "HSE06-D3(BJ)": -4.5, "rev-vdW-DF2": -2.9, "RPBE": null, "ωB97M-V": -4.4}, "spread_in_decades": 2.1}, {"celsius": 600, "log10_per_second": {"r²SCAN+rVV10": 2.7, "CCSD(T) on a cluster": 1.9, "HSE06-D3(BJ)": 2.2, "rev-vdW-DF2": 3.1, "RPBE": null, "ωB97M-V": 2.3}, "spread_in_decades": 1.2}]}, {"of": "Backwards from the path's end over the saddle.", "rates": [{"celsius": 25, "log10_per_second": {"r²SCAN+rVV10": 5.3, "CCSD(T) on a cluster": 3.6, "HSE06-D3(BJ)": 4.6, "rev-vdW-DF2": 7.7, "RPBE": 11.5, "ωB97M-V": 4.0}, "spread_in_decades": 4.1}, {"celsius": 250, "log10_per_second": {"r²SCAN+rVV10": 8.5, "CCSD(T) on a cluster": 7.6, "HSE06-D3(BJ)": 8.2, "rev-vdW-DF2": 9.9, "RPBE": 12.1, "ωB97M-V": 7.8}, "spread_in_decades": 2.3}, {"celsius": 600, "log10_per_second": {"r²SCAN+rVV10": 10.3, "CCSD(T) on a cluster": 9.8, "HSE06-D3(BJ)": 10.1, "rev-vdW-DF2": 11.1, "RPBE": null, "ωB97M-V": 9.9}, "spread_in_decades": 1.3}]}]}, "notes": ["Where two minima follow each other on the path, the saddle between them wasn't located. They can differ in conformation or in bonding.", "No saddle was located between intermediate 1 and the path's end. But a chain of 27 DFT points joins them, in steps of at most 0.45 Å for an atom and 0.15 Å for a bond, and in r²SCAN+rVV10 its top lies at +0.90 eV, against +1.19 eV for the saddle."], "states": {"about": "All of these are r²SCAN+rVV10's, unless a key names another method. An atom's number is its place in the cell, and a bonded neighbour is any atom within about 1.3 times the sum of the covalent radii, which at a saddle can be a mere contact. Energies count from the surface before the step, with any arriving gas far away. An imaginary wavenumber is from DFT's curvature along a direction that the optimiser's model gave, so its size is a lower limit. Stiff vibrations are the harmonic ones above 1300 cm⁻¹, of the atoms around the reacting bonds alone. A slab's gap and edges are those of the whole thin slab at its k-points, surface states and underside included, so they aren't the material's own. Where a molecule has no bound empty level, its LUMO is a state of its box. The dipole is the whole cell's, and is positive where its positive end is on top.", "in_order": [{"state": "the surface before the step", "is": "a minimum", "lengths_Å": {"Si85–N94": 1.71}, "stiff_vibrations_per_cm": [3405], "bonded_neighbours_Å": {"Si85": "F157 1.61, N99 1.70, N94 1.71, N79 1.72", "N94": "Si85 1.71, Si88 1.73, Si91 1.73"}, "bader_charges_e": {"Si85": 3.26, "N94": -2.41}, "gap_eV": {"r²SCAN+rVV10": 3.89, "HSE06-D3(BJ)": 4.37}, "band_edges_from_the_vacuum_eV": {"r²SCAN+rVV10": {"highest_filled": -4.42, "lowest_empty": -0.54}, "HSE06-D3(BJ)": {"highest_filled": -5.02, "lowest_empty": -0.65}}, "dipole_e_Å": 0.61}, {"state": "the arriving gas", "is": "a molecule of H₂O", "lengths_Å": {"O158–H159": 0.96}, "stiff_vibrations_per_cm": [1643, 3811, 3912], "bonded_neighbours_Å": {"O158": "H159 0.96, H160 0.96", "H159": "O158 0.96"}, "bader_charges_e": {"O158": -1.14, "H159": 0.57}, "homo_lumo_gap_eV": {"r²SCAN+rVV10": 7.22, "HSE06-D3(BJ)": 7.97}}, {"state": "the adsorbed complex", "is": "a minimum off the path, the lowest that was found with the gas whole, which may lie at another site", "energy_eV": -0.54, "lengths_Å": {"O158–H159": 0.98, "H159–N134": 1.88, "H160–N148": 1.96}, "stiff_vibrations_per_cm": [1693, 3398, 3485, 3530], "bonded_neighbours_Å": {"N134": "H136 1.01, H138 1.01, Si87 1.75", "N148": "H154 1.01, H151 1.01, Si91 1.75", "O158": "H160 0.98, H159 0.98", "H159": "O158 0.98", "H160": "O158 0.98"}, "bader_charges_e": {"N134": -1.53, "N148": -1.54, "O158": -1.25, "H159": 0.59, "H160": 0.59, "sum over the atoms from the gas": -0.07}, "gap_eV": {"r²SCAN+rVV10": 4.05, "HSE06-D3(BJ)": 4.58}, "dipole_e_Å": 0.3}, {"state": "the path's start", "is": "a minimum", "energy_eV": -0.45, "lengths_Å": {"Si85–O158": 3.61, "N94–H159": 2.05, "O158–H159": 0.97, "Si85–N94": 1.72}}, {"state": "the saddle", "is": "a saddle", "energy_eV": 1.19, "lengths_Å": {"Si85–O158": 2.23, "N94–H159": 1.14, "O158–H159": 1.47, "Si85–N94": 1.82}, "angles_deg": {"H159–O158–Si85": 62, "N94–Si85–O158": 73, "O158–H159–N94": 138, "Si85–N94–H159": 82}, "imaginary_wavenumber_per_cm": 427, "stiff_vibrations_per_cm": [1420, 2002, 3536, 3853], "bonded_neighbours_Å": {"Si85": "F157 1.62, N99 1.69, N79 1.76, N94 1.82, O158 2.23", "N94": "H159 1.14, Si88 1.79, Si91 1.82, Si85 1.82", "O158": "H160 0.96, Si85 2.23", "H159": "N94 1.14"}, "bader_charges_e": {"Si85": 3.25, "N94": -2.21, "O158": -1.28, "H159": 0.51, "sum over the atoms from the gas": -0.23}, "gap_eV": {"r²SCAN+rVV10": 3.98, "HSE06-D3(BJ)": 4.49}, "dipole_e_Å": 0.45}, {"state": "intermediate 1", "is": "a minimum", "energy_eV": 0.83, "lengths_Å": {"Si85–O158": 1.77, "N94–H159": 1.03, "O158–H159": 2.35, "Si85–N94": 1.89}}, {"state": "the path's end", "is": "a minimum", "energy_eV": 0.64, "lengths_Å": {"Si85–O158": 1.62, "N94–H159": 1.0, "O158–H159": 3.67, "Si85–N94": 3.09}, "stiff_vibrations_per_cm": [3495, 3520, 3644], "bonded_neighbours_Å": {"Si85": "O158 1.62, F157 1.63, N99 1.69, N79 1.72", "N94": "H159 1.00, Si91 1.70, Si88 1.71", "O158": "H160 0.97, Si85 1.62", "H159": "N94 1.00"}, "bader_charges_e": {"Si85": 3.28, "N94": -2.02, "O158": -1.49, "H159": 0.41, "sum over the atoms from the gas": -0.46}, "gap_eV": {"r²SCAN+rVV10": 3.85, "HSE06-D3(BJ)": 4.35}, "dipole_e_Å": 0.62}]}, "structures": {"about": "Positions in Å of the reacting groups and the atoms that hold them, with the vacuum along +z. The minima and saddles are r²SCAN+rVV10's. The slab is periodic in its plane, so two bonded atoms may be printed a cell apart.", "the path's start": "N79 1.97 1.39 11.53; Si85 1.54 2.23 12.96; Si88 3.91 4.04 13.03; Si91 1.13 5.18 13.03; N94 2.19 3.80 13.21; N99 -0.15 2.40 12.95; F157 2.01 1.40 14.26; O158 2.20 3.63 16.22; H159 2.18 3.53 15.25; H160 2.12 2.73 16.55", "the saddle": "N79 1.96 1.41 11.57; Si85 1.51 2.13 13.12; Si88 3.96 4.05 13.03; Si91 1.11 5.23 13.04; N94 2.20 3.80 13.30; N99 -0.16 2.33 12.94; F157 2.44 1.19 14.06; O158 1.04 2.79 15.19; H159 1.97 3.61 14.40; H160 1.48 2.20 15.81", "the path's end": "N79 1.81 1.19 11.56; Si85 1.02 1.31 13.09; Si88 3.99 4.08 13.07; Si91 1.14 5.26 13.07; N94 2.32 4.09 13.43; N99 -0.09 2.56 12.86; F157 2.12 1.54 14.26; O158 0.07 0.22 13.83; H159 2.04 3.32 14.00; H160 0.44 -0.56 14.29"}, "run_times": ["r²SCAN+rVV10 relaxation, with the learned potential PET-MAD choosing the steps, 11 runs (157 to 160 atoms): 33 to 152 s each on 16 vCPUs (AMD EPYC, AMD EPYC 9755, Intel Xeon).", "r²SCAN+rVV10 single point, with a search for lower electronic states, 18 runs (157 to 160 atoms): 53 to 189 s each on 16 vCPUs (AMD EPYC, AMD EPYC 9755, Intel Xeon).", "search for the lowest product with the learned potential PET-MAD and D3(BJ) (160 atoms): 623 s on 16 vCPUs (Intel Xeon).", "search for the step's paths with the learned potential PET-MAD and D3(BJ) (160 atoms): 4,838 s on 16 vCPUs (AMD EPYC).", "starts for a second search with the learned potential PET-MAD and D3(BJ) (160 atoms): 483 s on 8 vCPUs (AMD EPYC).", "searches for saddles and their ends with a learned potential, and not DFT (160 atoms): 70 s on one shared H100.", "single points on a second search's paths with the learned potential PET-MAD and D3(BJ) (160 atoms): 298 s on 4 vCPUs (AMD EPYC).", "r²SCAN+rVV10 relaxation of a molecule in the DFT code, with the learned potential PET-MAD choosing the steps (3 atoms): 12 s on 8 vCPUs (AMD EPYC).", "r²SCAN+rVV10 single point of a molecule in the DFT code, with a search for lower electronic states (3 atoms): 12 s on 8 vCPUs (AMD EPYC).", "r²SCAN+rVV10 search for saddles and their ends in the DFT code, with the learned potential PET-MAD choosing the steps (160 atoms): 5,596 s on 16 vCPUs (AMD EPYC).", "first guesses at the step's saddles with the learned potential PET-MAD and D3(BJ) (160 atoms): 261 s on 16 vCPUs (Intel Xeon).", "relaxations with a learned potential, and not DFT (160 atoms): 67 s on one shared H100.", "checks of the proposed structures with the learned potential PET-MAD and D3(BJ) (160 atoms): 29 s on 8 vCPUs (AMD EPYC).", "rev-vdW-DF2 single point, with a search for lower electronic states, 2 runs (157 to 160 atoms): 33 to 53 s each on 16 vCPUs (AMD EPYC).", "RPBE single point, with a search for lower electronic states, 2 runs (157 to 160 atoms): 29 to 68 s each on 16 vCPUs (AMD EPYC, Intel Xeon 6975P-C).", "HSE06-D3(BJ) single point, with a search for lower electronic states (160 atoms): 315 s on 16 vCPUs (AMD EPYC).", "ωB97M-V single point, with a search for lower electronic states (160 atoms): 569 s on 16 vCPUs (AMD EPYC).", "rev-vdW-DF2 single point of a molecule in the DFT code, with a search for lower electronic states (3 atoms): 13 s on 8 vCPUs (AMD EPYC).", "RPBE single point of a molecule in the DFT code, with a search for lower electronic states (3 atoms): 6 s on 8 vCPUs (AMD EPYC).", "HSE06-D3(BJ) single point of a molecule in the DFT code, with a search for lower electronic states (3 atoms): 12 s on 8 vCPUs (AMD EPYC).", "ωB97M-V single point of a molecule in the DFT code, with a search for lower electronic states (3 atoms): 32 s on 8 vCPUs (AMD EPYC).", "HSE06-D3(BJ) single point, with a search for lower electronic states (157 atoms): 17 s on one H200.", "ωB97M-V single point, with a search for lower electronic states (157 atoms): 29 s on one H200.", "rev-vdW-DF2 single points on 3 structures in the DFT code, with a search for lower electronic states, 2 runs (160 atoms): 272 to 401 s each on 16 vCPUs (AMD EPYC 9755).", "RPBE single points on 3 structures in the DFT code, with a search for lower electronic states, 2 runs (160 atoms): 201 to 218 s each on 16 vCPUs (AMD EPYC 9755).", "HSE06-D3(BJ) single points on 3 structures in the DFT code, with a search for lower electronic states, 2 runs (160 atoms): 49 to 162 s each on one H100.", "ωB97M-V single points on 3 structures in the DFT code, with a search for lower electronic states, 2 runs (160 atoms): 87 to 112 s each on one H100.", "r²SCAN+rVV10 force constants by finite differences in the DFT code, 8 runs (157 to 160 atoms): 409 to 1,290 s each on 16 vCPUs (AMD EPYC, AMD EPYC 9755, Intel Xeon).", "r²SCAN+rVV10 force constants by finite differences in the DFT code (3 atoms): 34 s on 8 vCPUs (AMD EPYC).", "r²SCAN+rVV10 search for a saddle and its ends in the DFT code, with the learned potential PET-MAD choosing the steps (160 atoms): 270 s on 16 vCPUs (AMD EPYC).", "r²SCAN+rVV10 chain of points between two minima in the DFT code, with the learned potential PET-MAD choosing the steps (160 atoms): 265 s on 16 vCPUs (AMD EPYC).", "single points of a molecule or a capped cluster in HSE06-D3(BJ), ωB97M-V, r²SCAN+rVV10, in a triple-zeta basis, in the DFT code, 7 runs (3 to 20 atoms): 4 to 23 s each on 8 vCPUs (AMD EPYC, AMD EPYC 9755).", "CCSD(T) of a molecule or a capped cluster in a triple-zeta basis, with MP2 in a quadruple-zeta one, in the DFT code, 6 runs (17 to 20 atoms): 38 to 187 s each on 16 vCPUs (AMD EPYC, AMD EPYC 9755, Intel Xeon).", "CCSD(T) of a molecule or a capped cluster in a triple-zeta basis, with MP2 in a quadruple-zeta one, in the DFT code (3 atoms): 4 s on 8 vCPUs (AMD EPYC)."]}